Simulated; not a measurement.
{"formula": "Co4Ni", "space_group": "Immm", "property": "optical response and colour of a metal", "method": {"name": "r²SCAN", "program": "dft", "known_error": "In our tests on 21 metals, its reflectance near 633 nm missed the measured one by 4 percentage points in the median, but by 19 to 28 in copper, TiN and AuAl₂, and in an earlier test by 38 in VN."}, "notes": ["The spectrum is that of independent particles, without local fields or spin–orbit coupling. The free electrons' damping isn't calculated, but taken as 0.1 eV. The transitions between bands are smeared by 0.1 eV, and their lifetimes, which would smooth peaks and dips, are left out.", "A reflectance is a flat surface's at normal incidence, and the colour is that of its mirror reflection in daylight. They and ε are means over polarisations. The film is free-standing and has that mean ε, and the sunlight is AM1.5G. The sphere is far smaller than the wavelength, and a value for a range is a mean over photon energy. The dip is the lowest clear local minimum from 390 to 750 nm, and its place is only rough.", "These are the figures of the magnetic order that is given, and can change much with that order. The plasma energy and colour can be far off if the moments are false.", "The lowest plasmon is taken as the first energy at which ε₁ rises through zero with an ε₂ under 2, or under 5 if that zero is sharp. The strongest peak of energy loss can lie far higher. Over 8 eV ε₁ often grazes zero, so the plasmon can be many eV wide, and another zero could have counted. Its energy hasn't been tested against measurement.", "The remaining notes are on the crystal's structure and ground state.", "r²SCAN puts the magnetic metals Cr, Fe and Co too low in energy beside many of their compounds, so one that has been made can seem unstable, most of all where that element is among its competing phases.", "r²SCAN can give a metal moments that are too large, or that the real one lacks, and can choose the wrong order."], "structure": {"cell": {"a": 2.469, "b": 3.503, "c": 12.396}, "sites": [["Co", "4i", 0, 0, 0.1997], ["Co", "4i", 0, 0, 0.3988], ["Ni", "2a", 0, 0, 0]], "relaxed_in": "r²SCAN", "starting_structure": "a calculated one from the Alexandria database"}, "values": {"unscreened_plasma_energy_of_free_electrons_eV": 7.28, "least_unscreened_plasma_energy_over_polarisations_eV": 7.08, "polarisation_of_plasmon_and_onset": "none, as they are those of the mean ε", "lowest_plasmon_eV": 12.07, "interband_onset_eV": null, "reflectance_percent": {"450 nm": 57, "550 nm": 62, "633 nm": 67, "650 nm": 67}, "permittivity_at_633_nm": {"ε1": -11, "ε2": 20}, "dip_in_reflectance": {"wavelength_nm": 460, "reflectance_percent": 57}, "interband_ε2": {"0.5 eV": 83, "0.75 eV": 50, "1 eV": 30, "1.25 eV": 24, "1.5 eV": 22, "2 eV": 19, "3 eV": 18, "5 eV": 3.9}, "plasmonic_quality_−ε1/ε2_at_633_nm": 0.57, "colour_CIELAB": {"L*": 83, "a*": 3, "b*": 4, "C*": 5}, "sunlight_absorbed_by_an_opaque_piece_percent": 28, "daylight_through_a_10_nm_film_percent": 23, "width_of_hyperbolic_range_eV": 0.0, "absorption_of_a_small_sphere_in_water_um2_per_um3": {"400 to 700 nm": 14, "700 to 1350 nm": 3.5}, "mean_interband_ε2_from_800_to_2500_nm": 37}, "ground_state": {"method": "r²SCAN", "program": "dft", "energy_above_hull_meV_per_atom": 28, "magnetic_order": "ferromagnetic"}, "notes_on_the_results": {"notes": ["The free electrons' plasma energy is 7.28 eV (7.5 along a, 7.2 along b and 7.1 along c). With the transitions between bands, the lowest plasmon lies at 12.07 eV, where the mean ε₁ rises through zero and ε₂, with the free electrons' part, is 1.7.", "Up to 8 eV, the mean ε₂ of the transitions between bands has a local peak of 6.1 at 7.1 eV. It is already over 1 at 0.3 eV, the lowest energy that is looked at, so no onset is given. A clear window, in which it stays under 1 just above the plasmon, is looked for only where the plasmon lies under 5 eV.", "The absorption of a small sphere of it in water has no strong, clear peak between 0.5 and 5 eV, but rises to 134 μm² per μm³ by 5 eV. The sphere's plasmon needs ε₁ near −3.5 and a small ε₂."]}, "run_times": {"this_property": ["r²SCAN single point with independent-particle optics (5 atoms, 1,620 k-points, 44 empty bands, spin-polarised): 54 min on 4 vCPUs (AMD EPYC)."]}}